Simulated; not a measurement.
{"formula": "NbNi9Al2", "space_group": "P4/mmm", "property": "orbital make-up of the electronic states", "method": {"name": "r²SCAN, with Löwdin's projections of the states", "program": "our DFT code", "known_error": "In our tests on 61 crystals, our DFT code and VASP agreed within 0.05 eV on a centre and 1 point on a share nine times in ten, but another choice of orbitals often changes a share by 10 to 60% of itself, and typically moves a centre by 0.1 eV, or by 0.3 for an early metal's d and 0.7 for a metal's p."}, "notes": ["Our DFT code projects the states on free atoms' orbitals, made orthogonal by Löwdin's method, and our own script averages over energy, so counts and shares are approximate.", "A shell's centre is the mean energy of the middle 80% of its filled states, over all its element's atoms, and its marks are the means around their 10% and 90% points. Its count includes its share of the bonds, so a formally empty shell has one too.", "Energies are from the Fermi level, and states are counted down to −12 eV, or −17 for Nb 4d and Al 3p. A shell may have gaps between its marks, so its centre is a mean and needn't be a level. Weight in a distant band can pull a mark far out, and the centre too.", "Densities of states are of both spins, and are converged to about 5%, except beside narrow peaks and in dips. Those at the Fermi level are averaged over about 0.1 eV, so beside a steep edge they take in its tail.", "The rest of the states lies in shells that aren't named, such as most elements' outer s, or in no orbital, as between the atoms. Most metals' empty p shells aren't projected on, so their neighbours' counts and shares take in part of that weight."], "caution": "The crystal's structure or ground state is in some doubt; see the notes after the results.", "structure": {"cell": {"a": 3.581, "c": 10.574}, "sites": [["Nb", "1a", 0, 0, 0], ["Ni", "1c", 0.5, 0.5, 0], ["Ni", "2e", 0, 0.5, 0.5], ["Ni", "2h", 0.5, 0.5, 0.3367], ["Ni", "4i", 0, 0.5, 0.1718], ["Al", "2g", 0, 0, 0.3392]], "relaxed_in": "r²SCAN", "starting_structure": "a calculated one from the Materials Project"}, "values": {"filled_shells": {"Nb 4d": {"electrons_per_atom": 4.4, "centre_eV": -3.59, "lower_mark_eV": -5.4, "upper_mark_eV": -1.3}, "Ni 3d": {"electrons_per_atom": 8.9, "centre_eV": -2.08, "lower_mark_eV": -3.9, "upper_mark_eV": -0.7}, "Al 3p": {"electrons_per_atom": 2.4, "centre_eV": -4.3, "lower_mark_eV": -7.2, "upper_mark_eV": -1.7}}, "states_at_the_fermi_level_per_eV_per_atom": 0.46, "mean_states_per_eV_per_atom_in_ranges_from_the_fermi_level": {"−1.5 to 0 eV": 1.71, "−0.3 to 0 eV": 0.63, "0 to 0.3 eV": 0.29, "0 to 1.5 eV": 0.56}, "shares_at_the_fermi_level_percent": {"Ni 3d": 90, "Al 3p": 3, "Nb 4d": 2, "the rest": 5}, "states_at_the_fermi_level_per_eV_per_atom_of_its_element": {"Nb 4d": 0.14, "Ni 3d": 0.55, "Al 3p": 0.083}}, "ground_state": {"method": "r²SCAN", "program": "our DFT code", "energy_above_hull_meV_per_atom": 0, "magnetic_order": "ferromagnetic", "kind_of_order_is_decided_in_this_method": false}, "notes_on_the_results": {"notes": ["Within 1.5 eV of the Fermi level the density of states, per eV and atom and averaged over about 0.1 eV, is highest (2.66) at −1.20 eV. Within 1.5 eV of the Fermi level it is lowest (0.17) at +0.30 eV.", "The remaining notes are on the crystal's structure and ground state.", "The magnetic order is undecided, since the lowest states are too close to rank with confidence. DFT often gives a metal weak moments that the real one lacks, so this one's may not be real."]}, "run_times": {"this_property": ["Our DFT code, r²SCAN single point with density of states (12 atoms, 400 k-points, 2,268-point k-mesh for the density of states, spin-polarised): 47 s on 16 vCPUs (AMD EPYC)."]}}